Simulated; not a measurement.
{"formula": "Ca2MgAgN", "space_group": "P4/mmm", "property": "electric field gradients and quadrupole couplings", "method": {"name": "r²SCAN", "program": "dft", "known_error": "In our tests on 74 crystals, 83 quadrupole couplings of various elements lay typically 10% from the measured ones, and within 25% four times in five, though small ones can be far off."}, "notes": ["The gradients are for atoms at rest. Vzz is the tensor's principal value of largest size. A coupling is the size of eQVzz/h, for the isotope's tabulated quadrupole moment Q (Stone, IAEA, INDC(NDS)-0833, 2021)."], "caution": "Some of these results are doubtful; see the notes after them.", "structure": {"cell": {"a": 4.911, "c": 4.234}, "sites": [["Ca", "2e", 0, 0.5, 0.5], ["Mg", "1a", 0, 0, 0], ["Ag", "1c", 0.5, 0.5, 0], ["N", "1b", 0, 0, 0.5]], "relaxed_in": "r²SCAN", "starting_structure": "a calculated one from the Alexandria database"}, "values": {"sites": {"Ca": {"Vzz_1e21_V_per_m2": -7.77, "asymmetry": 0.21, "isotope": "43Ca", "quadrupole_coupling_size_MHz": 7.66, "highest_NQR_line_MHz": 1.64}, "Mg": {"Vzz_1e21_V_per_m2": -4.79, "asymmetry": 0.0, "isotope": "25Mg", "quadrupole_coupling_size_MHz": 23.0, "highest_NQR_line_MHz": 6.91}, "Ag": {"Vzz_1e21_V_per_m2": 2.95, "asymmetry": 0.0}, "N": {"Vzz_1e21_V_per_m2": 3.46, "asymmetry": 0.0, "Vzz_axis": "along c (towards a neighbouring Mg)", "isotope": "14N", "quadrupole_coupling_size_MHz": 1.71, "highest_NQR_line_MHz": 1.28}}}, "ground_state": {"method": "r²SCAN", "program": "dft", "energy_above_hull_meV_per_atom": 89, "magnetic_order": "none"}, "notes_on_the_results": {"notes": ["By Löwdin's projections, N's p orbital along the axis of Vzz holds 1.46 electrons, and the two across it 1.56 each on average. These counts move charge from anions to cations, so they compare only between sites with like neighbours, and to about 0.03 electron. In our tests an imbalance of under 0.2 electron followed the gradient poorly.", "At Ca, Mg and Ag, a coarser mesh of k-points may change the gradient by up to a quarter, or by 0.04 × 10²¹ V/m² where it is small."]}, "run_times": {"this_property": ["r²SCAN single point with electric field gradients, 2 runs (5 atoms): 15 s (1,782 k-points) and 26 s (3,744 k-points) on 4 vCPUs (AMD EPYC).", "r²SCAN single point (5 atoms, 784 k-points): 11 s on 4 vCPUs (AMD EPYC).", "Together these used 3.5 vCPU-minutes."]}}